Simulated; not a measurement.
{"formula": "LaRuGeSi2", "space_group": "I4mm", "property": "Bader charges", "method": {"name": "r²SCAN, with Bader's analysis of the density", "program": "our DFT code", "known_error": "In our tests on over 100 crystals, our DFT code's and VASP's mean charges of an element differed by 0.01 e in the median, and by about 0.3 e at most, in perchlorates, where our DFT code's match a calculation with all the electrons."}, "notes": ["A Bader charge is not an oxidation state: in a salt it's usually smaller, and in an alloy it also counts how the atoms share the space.", "Our own script averages the atoms' charges, and gives any maximum of the density on a bond between two like atoms of a non-metal or metalloid to those atoms.", "Electrons between the atoms, as in an electride, count as an atom's unless the density has a maximum there."], "values": {"mean_charges_e": {"La": 1.53, "Ru": -1.3, "Ge": -0.58, "Si": 0.18}, "mean_basin_volumes_Å3": {"La": 20.8, "Ru": 21.0, "Ge": 19.8, "Si": 16.0}}, "structure": {"cell": {"a": 4.293, "c": 10.15}, "sites": [["La", "2a", 0, 0, 0], ["Ru", "2a", 0, 0, 0.3368], ["Ge", "2a", 0, 0, 0.5769], ["Si", "4b", 0, 0.5, 0.2395]], "relaxed_in": "r²SCAN", "starting_structure": "a calculated one from the Open Quantum Materials Database"}, "ground_state": {"method": "r²SCAN", "program": "our DFT code", "energy_above_hull_meV_per_atom": 44, "magnetic_order": "none"}, "run_times": {"this_property": ["Our DFT code, r²SCAN single point with Bader charges (5 atoms, 972 k-points): 22 s on 4 vCPUs (AMD EPYC)."]}}